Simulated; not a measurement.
{"formula": "HfSi", "space_group": "Cmcm", "property": "band gap", "method": {"name": "HSE06, without phonons or spin–orbit coupling", "program": "dft", "known_error": "In our tests HSE06 closed several narrow gaps, of up to 0.3 eV, and an optical one of 0.75 eV. A zero can also be false where the real crystal has a lower symmetry."}, "values": {"band_gap_eV": 0.0}, "structure": {"cell": {"a": 3.695, "b": 9.798, "c": 3.727}, "sites": [["Hf", "4c", 0, 0.146, 0.25], ["Si", "4c", 0, 0.4213, 0.25]], "relaxed_in": "r²SCAN", "starting_structure": "a calculated one from the Alexandria database"}, "ground_state": {"method": "r²SCAN", "program": "dft", "energy_above_hull_meV_per_atom": 0, "band_gap_eV": 0.0, "band_gap_with_spin_orbit_eV": 0.0, "magnetic_order": "none"}, "run_times": {"this_property": ["HSE06 single point with band energies (4 atoms, 300 k-points, bands at 9 k-points): 90 s on 16 vCPUs (AMD EPYC)."]}}